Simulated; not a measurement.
{"formula": "CsAu2As", "space_group": "Cmcm", "property": "effective masses", "method": {"name": "r²SCAN+rVV10 without spin–orbit coupling or phonons, as the bare bands' conductivity masses, averaged over each edge's carriers at 300 K", "program": "The DFT code and BoltzTraP2 26.3.1", "known_error": "In our tests against HSE06 with spin–orbit coupling, r²SCAN's mean masses were 8% off for the electrons of 12 semiconductors and 13% off for the holes of nine, which were mostly too light."}, "notes": ["A carrier's mass is the harmonic mean over directions.", "The distance to the next band is the least at one k-point, among the states within 0.1 eV of the edge.", "Coordinates of k are in the reciprocal axes of the conventional cell."], "caution": "The crystal's structure or ground state is in some doubt; see the notes after the results.", "structure": {"cell": {"a": 4.737, "b": 14.576, "c": 7.412}, "sites": [["Cs", "4c", 0, 0.3639, 0.25], ["Au", "4a", 0, 0, 0], ["Au", "4c", 0, 0.6513, 0.25], ["As", "4c", 0, 0.1103, 0.25]], "relaxed_in": "r²SCAN+rVV10", "starting_structure": "a calculated one from the Alexandria database"}, "values": {"electron_mass_mₑ": 0.21, "electron_masses_by_direction_mₑ": {"along a": 0.084, "along c": 0.53, "along b": 1.4}, "electron_density_of_states_mass_mₑ": 0.42, "effective_density_of_conduction_states_at_300_K_per_cm3": 6.9e+18, "conduction_bottom_at": "Γ", "distance_to_the_next_conduction_band_eV": 0.21, "hole_mass_mₑ": 0.66, "hole_masses_by_direction_mₑ": {"along a": 0.42, "along c": 0.49, "along b": 9.6}, "hole_density_of_states_mass_mₑ": 2.3, "effective_density_of_valence_states_at_300_K_per_cm3": 8.8e+19, "valence_top_at": "near k = (0.52, 0, 0.42)", "distance_to_the_next_valence_band_eV": 0.0}, "ground_state": {"method": "r²SCAN+rVV10", "program": "dft", "energy_above_hull_meV_per_atom": 56, "magnetic_order": "none"}, "notes_on_the_results": {"notes": ["The remaining notes are on the crystal's structure and ground state.", "Another structure of this formula, one from our own calculations in space group Pnma, lies 28 meV per atom below the crystal.", "At its size, the gap in r²SCAN+rVV10 is typically 20 to 40% too narrow, by our tests, and can be under half the real one."]}, "run_times": {"this_property": ["r²SCAN+rVV10 single point with band energies, 2 runs (8 atoms, 45 k-points): 14 s (bands at 1 k-point) and 16 s (bands at 45 k-points) on 4 vCPUs (Intel Xeon).", "r²SCAN+rVV10 single point with band energies, 5 runs (8 atoms, 45 k-points): from 5 s (bands at 240 k-points) to 13 s (bands at 320 k-points) on 16 vCPUs, summing to 44 s.", "BoltzTraP2, band interpolation and Boltzmann transport (8 atoms, 4 bands, 665 irreducible k-points): 13 s on 4 vCPUs (AMD EPYC).", "Together these used 15 vCPU-minutes."]}}